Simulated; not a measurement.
{"formula": "Sr3Rh2Pd2Sb4", "space_group": "P-3m1", "property": "plasma frequency and Fermi velocity", "method": {"name": "r²SCAN+rVV10", "program": "The DFT code and BoltzTraP2 26.3.1", "known_error": "In our tests on 28 metals, its plasma frequencies missed the measured ones by 13% in the median and were mostly too high, most of all in the magnets Fe and FeSn, at 1.7 and 2.6 times the measured."}, "notes": ["BoltzTraP2 interpolated the bands from 216 irreducible k-points. The sums over the Fermi surface are at 300 K, without spin–orbit coupling. The plasma frequency is Drude's, unscreened. All electrons are taken to have one mean free path λ, which isn't calculated. Correlations that make electrons heavier are left out."], "values": {"plasma_frequency_eV": 4.27, "rms_fermi_velocity_1e5_m_per_s": 6.02, "resistivity_times_mean_free_path_1e-16_ohm_m2": 18.5, "lowest_plasma_frequency_eV": 0.43, "highest_plasma_frequency_eV": 5.22, "resistivity_times_mean_free_path_along_best_axis_1e-16_ohm_m2": 12.4, "resistivity_times_mean_free_path_along_worst_axis_1e-16_ohm_m2": 744}, "structure": {"cell": {"a": 4.451, "c": 16.618}, "sites": [["Sr", "1a", 0, 0, 0], ["Sr", "2c", 0, 0, 0.2744], ["Rh", "2d", "1/3", "2/3", 0.4398], ["Pd", "2d", "1/3", "2/3", 0.8588], ["Sb", "2d", "1/3", "2/3", 0.1381], ["Sb", "2d", "1/3", "2/3", 0.5926]], "relaxed_in": "r²SCAN+rVV10", "starting_structure": "a calculated one from the Alexandria database"}, "ground_state": {"method": "r²SCAN+rVV10", "program": "dft", "energy_above_hull_meV_per_atom": 82, "magnetic_order": "none"}, "notes_on_the_results": {"notes": ["The plasma frequency is 5.22 eV in the ab plane and 0.43 along c, with a root mean square of 4.27. On their own k-mesh, these sums have 0.50 states per eV and atom at the Fermi level.", "The resistivity times λ is 12.4 × 10⁻¹⁶ Ω m² in the ab plane and 744 along c, with a harmonic mean of 18.5."]}, "run_times": {"this_property": ["r²SCAN+rVV10 single point with band energies, 5 runs (11 atoms, 225 k-points): from 14 s (bands at 38 k-points) to 47 s (bands at 320 k-points) on 16 vCPUs, summing to 2.3 min.", "BoltzTraP2, band interpolation and Boltzmann transport, 3 runs (11 atoms, 8 bands): from 5 s (38 irreducible k-points) to 7 s (216 irreducible k-points) on 4 vCPUs (AMD EPYC), summing to 18 s.", "Together these used 37 vCPU-minutes."]}}